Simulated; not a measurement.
{"formula": "CaZn7Al5", "space_group": "Imm2", "property": "optical response and colour of a metal", "method": {"name": "r²SCAN", "program": "dft", "known_error": "In our tests on 21 metals, its reflectance near 633 nm missed the measured one by 4 percentage points in the median, but by 19 to 28 in copper, TiN and AuAl₂, and in an earlier test by 38 in VN."}, "notes": ["The spectrum is that of independent particles, without local fields or spin–orbit coupling. The free electrons' damping isn't calculated, but taken as 0.1 eV. The transitions between bands are smeared by 0.1 eV, and their lifetimes, which would smooth peaks and dips, are left out.", "A reflectance is a flat surface's at normal incidence, and the colour is that of its mirror reflection in daylight. They and ε are means over polarisations. The film is free-standing and has that mean ε, and the sunlight is AM1.5G. The sphere is far smaller than the wavelength, and a value for a range is a mean over photon energy.", "The lowest plasmon is taken as the first energy at which ε₁ rises through zero with an ε₂ under 2, or under 5 if that zero is sharp. The strongest peak of energy loss can lie far higher. Over 8 eV ε₁ often grazes zero, so the plasmon can be many eV wide, and another zero could have counted. Its energy hasn't been tested against measurement."], "values": {"unscreened_plasma_energy_of_free_electrons_eV": 5.59, "least_unscreened_plasma_energy_over_polarisations_eV": 4.6, "polarisation_of_plasmon_and_onset": "along a", "lowest_plasmon_eV": 13.31, "interband_onset_eV": null, "reflectance_percent": {"450 nm": 77, "550 nm": 77, "633 nm": 77, "650 nm": 76}, "permittivity_at_633_nm": {"ε1": -25, "ε2": 37}, "interband_ε2": {"0.5 eV": 136, "0.75 eV": 98, "1 eV": 74, "1.25 eV": 58, "1.5 eV": 50, "2 eV": 35, "3 eV": 14, "5 eV": 2.8}, "plasmonic_quality_−ε1/ε2_at_633_nm": 0.68, "colour_CIELAB": {"L*": 90, "a*": 0, "b*": 0, "C*": 0}, "sunlight_absorbed_by_an_opaque_piece_percent": 22, "daylight_through_a_10_nm_film_percent": 10, "width_of_hyperbolic_range_eV": 0.0, "absorption_of_a_small_sphere_in_water_um2_per_um3": {"400 to 700 nm": 6.8, "700 to 1350 nm": 2.2}, "mean_interband_ε2_from_800_to_2500_nm": 79}, "structure": {"cell": {"a": 5.553, "b": 8.857, "c": 8.73}, "sites": [["Ca", "2a", 0, 0, 0], ["Zn", "2a", 0, 0, 0.3497], ["Zn", "2a", 0, 0, 0.6437], ["Zn", "2b", 0, 0.5, 0.2833], ["Zn", "4d", 0, 0.2764, 0.4994], ["Zn", "4d", 0, 0.3543, 0.9967], ["Al", "2b", 0, 0.5, 0.7232], ["Al", "8e", 0.2483, 0.255, 0.2478]], "relaxed_in": "r²SCAN", "starting_structure": "a calculated one from the Alexandria database"}, "ground_state": {"method": "r²SCAN", "program": "dft", "energy_above_hull_meV_per_atom": 77, "magnetic_order": "none"}, "notes_on_the_results": {"notes": ["The free electrons' plasma energy is 5.59 eV (6.7 along a, 5.2 along b and 4.6 along c). The plasmon is given for light polarised along a, where the crystal conducts best. With the transitions between bands, the lowest plasmon lies at 13.31 eV, where that polarisation's ε₁ rises through zero and ε₂, with the free electrons' part, is 0.41.", "For light polarised along a, the ε₂ of the transitions between bands is already over 1 at 0.3 eV, the lowest energy that is looked at, so no onset is given. A clear window, in which it stays under 1 just above the plasmon, is looked for only where the plasmon lies under 5 eV.", "At 633 nm, by axis, ε is −33 + 27i along a, −26 + 39i along b and −16 + 43i along c. Depending on the polarisation, it reflects 82% along a, 76% along b and 72% along c, a contrast of 10 points.", "The absorption of a small sphere of it in water has no strong, clear peak between 0.5 and 5 eV, but rises to 74 μm² per μm³ by 5 eV. The sphere's plasmon needs ε₁ near −3.5 and a small ε₂."]}, "run_times": {"this_property": ["r²SCAN single point with independent-particle optics (13 atoms, 288 k-points, 144-point k-mesh for the optics, 127 bands, k·p interpolation between the k-points): 1.8 min on 4 vCPUs (AMD EPYC)."]}}